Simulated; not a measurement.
{"formula": "Sr6Bi3P", "space_group": "P2_1/c", "property": "refractive index and optical absorption", "method": {"name": "r²SCAN+rVV10 by independent particles, moved to HSE06's gap, without excitons, local fields, phonons or spin–orbit coupling", "program": "dft", "known_error": "In our tests on 54 crystals with direct gaps over 1.2 eV, it missed the refractive index measured below the gap by 3% on average, while Abbe numbers were about a quarter too high, and absorption near the edge was often only half the measured."}, "notes": ["If p, d or f levels of Bi form a band edge, spin–orbit coupling mixes them, which can shrink the spread between polarisations.", "The onsets share the error of HSE06's gap. In our tests on 56 compounds of Tl, Pb or Bi, HSE06 without spin–orbit coupling missed the measured gap by 0.5 eV on average, and was usually too wide.", "The remaining notes are on the crystal's structure and ground state.", "The ground state's two gaps alone don't show whether spin–orbit coupling has inverted the bands.", "Without spin–orbit coupling, the gap in r²SCAN+rVV10 of a compound of Pb, Bi or Po can be far wider than the real one, as it is in PbTe and Bi₂Te₃.", "With spin–orbit coupling a gap in r²SCAN+rVV10 is usually too narrow, unless the bands are inverted, so it needn't be nearer the real one than the gap without."], "caution": "Some of these results are doubtful; see the notes after them.", "structure": {"cell": {"a": 8.052, "b": 8.641, "c": 13.958, "beta": 124.85}, "sites": [["Sr", "4e", 0.1342, 0.1791, 0.4374], ["Sr", "4e", 0.2561, 0.7014, 0.4299], ["Sr", "4e", 0.3984, 0.0655, 0.2611], ["Bi", "2a", 0, 0, 0], ["Bi", "4e", 0.2228, 0.078, 0.7478], ["P", "2d", 0.5, 0, 0.5]], "relaxed_in": "r²SCAN+rVV10", "starting_structure": "a calculated one from the Alexandria database"}, "values": {"refractive_index_at_long_wavelengths": 2.99, "electronic_permittivity": 8.92, "refractive_index_at_589_nm": 3.71, "refractive_index_at_589_nm_by_polarisation": {"along a": 3.52, "along b": 3.79, "perpendicular to the ab plane": 3.83}, "birefringence_at_long_wavelengths": 0.08, "birefringence_at_589_nm": 0.317, "abbe_number": null, "onset_of_direct_absorption_at_1_per_μm_eV": 1.05, "onset_above_band_gap_eV": 0.2, "onset_of_direct_absorption_at_10_per_μm_eV": 1.79, "direct_absorption_at_589_nm_per_μm": 22, "efficiency_of_an_ideal_solar_cell_0.5_μm_thick_by_direct_absorption_percent": 23.8}, "ground_state": {"method": "r²SCAN+rVV10", "program": "dft", "energy_above_hull_meV_per_atom": 54, "magnetic_order": "none"}, "notes_on_the_results": {"notes": ["Every transition is moved up by 0.08 eV, which makes the least direct gap 0.85 eV, as in HSE06. That is also its band gap.", "The transition across r²SCAN+rVV10's least direct gap, at Γ, is allowed: its Kane energy 2|p|²/m is 1.44 eV, as a mean over polarisations. Another strong transition lies only 0.11 eV higher, and isn't counted.", "Some polarisation reaches 1 per μm at 0.90 eV, and at 1.19 eV all of them do, a spread of 0.29 eV. The first polarisation lies at 10° from c and the last nearly perpendicular to the bc plane, 76° apart.", "Up to 8 eV, the mean ε₂, smoothed by 0.1 eV, has a peak of 12 at 2.8 eV.", "Light of 589 nm lies above the direct gap, so the index there is the real part of a complex one, which we haven't tested and which can change fast with the wavelength. The mean index doesn't rise from 656 nm to 486, where it is 3.72 and 3.47, so it has no Abbe number.", "Sunlight (AM1.5G) offers 52.4 mA/cm² above the band gap of 0.85 eV, of which a film 500 nm thick on a mirror, with no reflection at its front, absorbs 46.4. With only the radiative loss of a perfect absorber with that gap, a film's efficiency would be 23.8%.", "Spin–orbit coupling, which is left out, narrows the least direct gap by 0.30 eV, and may move the onsets by as much. A solar cell's efficiency could be far from this one.", "Spin–orbit coupling may invert these bands, which would make this spectrum's edge false."]}, "run_times": {"this_property": ["HSE06 single point with band energies (20 atoms, 12 k-points, bands at 7 k-points): 36 s on 32 vCPUs (AMD EPYC).", "r²SCAN+rVV10 single point with independent-particle optics (20 atoms, 48 k-points, 24-point k-mesh for the optics, 303 bands, k·p interpolation between the k-points): 67 s on 16 vCPUs (Intel Xeon).", "r²SCAN+rVV10 single point with independent-particle optics (20 atoms, 48 k-points, 1 k-point for the optics, 96 empty bands): 34 s on 16 vCPUs (Intel Xeon).", "Together these used 46 vCPU-minutes."]}}